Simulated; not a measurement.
{"formula": "Sr2Ir4AlSi3", "space_group": "P-4m2", "property": "surface energy and work function", "of": {"face": "(0 0 1)", "terminations": ["Si, with 2 Ir at 1.24 Å beneath it as cut", "Sr, with Ir at 1.23 Å beneath it as cut"]}, "method": {"name": "r²SCAN on a slab", "program": "dft", "known_error": "In our r²SCAN tests, work functions were 0.2 eV too low on average and up to 0.7 (37 faces of 16 crystals), and five elements' mean surface energies within 21% of measurement; compounds' are untested."}, "notes": ["The surface stress is rough: in our test on one face of a metal, it went from 0.8 to 1.9 N/m with the mesh and the thickness.", "The cut breaks 23.0 Sr–Ir (3.29 Å), 23.0 Sr–Si (3.22 Å) and 5.8 Ir–Si (2.54 Å) bonds per nm², for the two new faces together.", "The slab's two sides differ, so its energy and stress are their means, and any pair of numbers is in the order of the terminations.", "The slab is bare and stoichiometric. A learned potential (PET-OMat) chose its cut and starting positions, from which r²SCAN relaxed it, with its middle held. A reconstruction may have been missed, and no other thickness was tried.", "The values leave out spin–orbit coupling."], "values": {"mean_surface_energy_J_per_m2": 1.26, "work_function_eV": [5.07, 2.11], "mean_tensile_surface_stress_averaged_over_directions_N_per_m": 1.5, "outer_atoms_move_out_from_slab_middle_A": [{"Si": -0.12}, {"Sr": 0.05}]}, "structure": {"cell": {"a": 4.166, "c": 10.254}, "sites": [["Sr", "2g", 0, 0.5, 0.2486], ["Ir", "1a", 0, 0, 0], ["Ir", "1b", 0.5, 0.5, 0], ["Ir", "2g", 0, 0.5, 0.6318], ["Al", "1c", 0.5, 0.5, 0.5], ["Si", "1d", 0, 0, 0.5], ["Si", "2g", 0, 0.5, 0.8791]], "relaxed_in": "r²SCAN", "starting_structure": "a calculated one from the Alexandria database", "slab": {"atoms": 20, "thickness_A": 20.5, "surface_cell": {"a": 4.17, "b": 4.17, "gamma": 90.0}}}, "ground_state": {"method": "r²SCAN", "program": "dft", "energy_above_hull_meV_per_atom": 41, "magnetic_order": "none"}, "notes_on_the_results": {"notes": ["Another cut of this face gives 1.28 J/m², as the mean of its two sides."]}, "run_times": {"this_property": ["The learned potential PET-OMat, first guess at the structure, which DFT may not use (10 atoms): 10 s on 4 vCPUs (AMD EPYC).", "The learned potential PET-OMat, screening and relaxations of candidate slabs, 3 runs (at most 112 atoms): from 39 s (1 face) to 4.4 min (13 faces) on 16 vCPUs (AMD EPYC), summing to 6.6 min.", "r²SCAN relaxation in a fixed cell, 5 runs (cell with vacuum, 5 steps): from 23 s (20 atoms, 81 k-points) to 1.9 min (30 atoms, 36 k-points) on 16 vCPUs, summing to 5.6 min.", "r²SCAN single point, 9 runs: from 13 s (10 atoms, 1,183 k-points) to 2.1 min (40 atoms, 100 k-points, cell with vacuum) on 16 vCPUs, summing to 8.4 min.", "Together these used 5.5 vCPU-hours.", "These runs were for 5 cuts of its faces together."]}}